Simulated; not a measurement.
{"formula": "ZnS", "space_group": "P6_3mc", "property": "point defect", "of": {"defect": "Zn vacancy"}, "method": {"name": "HSE06 supercell at one k-point, with the atoms relaxed from where r²SCAN left them after a search in PBEsol, and corrected for its size, with r²SCAN's changes of energy in a larger supercell of 96 atoms", "program": "VASP 6.6.1, with our DFT code for the band gap and the permittivities, and pydefect 0.10.1 for the correction", "known_error": "This sort of defect wasn't checked systematically, but donors' levels deeper than 0.1 eV were 0.3 eV from measured ones on average, and anion vacancies' 0.5 eV; it binds localised holes less deeply than our study in r²SCAN, by up to 2 eV in the widest gaps; those tests had no larger supercell and no relaxation in the hybrid."}, "notes": ["Charges from +4 to −2 were calculated, in a supercell of 48 atoms whose images lie 9.8 Å apart. There, at one mean-value k-point, away from Γ, VASP relaxed 42 defect structures with PBEsol, and then, with r²SCAN, the best at each charge that the defect held. A relaxation stops, often at its first step in the second functional, once it is predicted to gain under 4 meV more in the first or 8 meV in the second, and that gain is counted. One that runs out of steps may have up to 50 meV left. The size correction (after Kumagai and Oba) uses a static permittivity of 8.2 to 8.8 by axis.", "VASP then relaxed the perfect cell and eight of the defect's structures in HSE06, on the same lattice. The perfect cell's atoms hardly moved. The valence-band top is the perfect cell's highest level, moved by r²SCAN's step from its k-point to the true top, and the gap of 3.4 eV is HSE06's by our DFT code.", "At a charge of 0 or above, the vacancy's holes can bond the anions around it in many ways. So further starting structures brought those anions together, or moved one towards the empty site. The most promising new structures, if any, were also relaxed in r²SCAN, and count where it finds them clearly lower. A still lower one isn't ruled out.", "Only the nearest neighbours are listed, so longer bonds may be left out.", "The remaining notes are on the crystal's structure and ground state.", "The gap in r²SCAN is typically 20 to 30% too narrow, by our tests."], "caution": "Some of these results are doubtful; see the notes after them.", "values": {"host_band_gap_eV": 3.44, "stable_charges": [2, 0, -1, -2], "further_charges_may_be_stable": true, "transition_levels": [{"charges": "+2/0", "above_valence_band_eV": 0.62, "below_conduction_band_eV": 2.81}, {"charges": "0/-1", "above_valence_band_eV": 0.88, "below_conduction_band_eV": 2.56}, {"charges": "-1/-2", "above_valence_band_eV": 1.03, "below_conduction_band_eV": 2.4}]}, "structure": {"cell": {"a": 3.806, "c": 6.245}, "sites": [["Zn", "2b", "1/3", "2/3", 0], ["S", "2b", "1/3", "2/3", 0.3743]], "relaxed_in": "r²SCAN", "starting_structure": "a measured one from the Crystallography Open Database"}, "ground_state": {"method": "r²SCAN", "program": "our DFT code", "energy_above_hull_meV_per_atom": 0, "magnetic_order": "none"}, "notes_on_the_results": {"notes": ["With r²SCAN, VASP also relaxed the states that are stable or nearly so in a larger supercell, of 96 atoms whose images lie 12.5 Å apart, and corrected them likewise. That changed their energies by +0.05 eV at +2, +0.08 eV at 0, −0.04 eV at −1 and +0.03 eV at −2. HSE06 wasn't run in that cell, and its energies at those charges are given the same changes.", "As the Fermi level rises through the gap, the defect's charge goes from +2 to 0, then −1, then −2. (+2/0) lies 0.62 eV above the valence-band top and 2.81 eV below the conduction-band bottom. It takes more than one electron at once, and there the charge +1 lies at most 0.62 eV higher (which is what a free hole adds to the charge of 0), so the size of any negative U isn't known. (0/−1) lies 0.88 eV above the valence-band top and 2.56 eV below the conduction-band bottom. (−1/−2) lies 1.03 eV above the valence-band top and 2.40 eV below the conduction-band bottom.", "Counting from the valence-band top, the study from r²SCAN's energies, in the same gap, has (+2/−1) unsettled at 0.52 eV; (−1/−2) at 1.22 eV. That study's energy at a charge of −1 isn't plain r²SCAN's, whose self-interaction tends to spread a carrier. The trapped hole's energy is taken from its orbital, as calculated in the same structure without that carrier.", "At a charge of −2, its 4 nearest S (at first 2.33 Å away) move about 0.05 Å inwards. At a charge of −1, with one unpaired electron and 52% of the atoms' spin on one S, its 4 nearest S (at first 2.33 Å away) move about 0.05 Å inwards. At a charge of 0, its 4 nearest S (at first 2.33 Å away) move by 0.1 to 0.6 Å inwards, and two S have formed a bond of 2.09 Å. At a charge of +2, one S atom nearby moves 2.1 Å, into the empty site, and then has 2 S at 2.07 Å.", "At a charge of +4 it can rearrange, but the best such structure that was found misses being stable by 0.49 eV where it comes nearest: one S atom nearby moves 2.0 Å, into the empty site, and then has 2 S at 1.97 to 2.07 Å, while one other S atom moves 1.8 Å towards the site, and 4 atoms have between them formed 3 S–S bonds of 1.97 to 2.07 Å.", "The defect's own relaxation in HSE06 gained 0.04 eV at +4, 0.04 eV at +2, 0.03 eV at 0, 0.04 eV at −1 and 0.01 eV at −2. At a charge of −1 a carrier has a wide orbital, which in so small a cell gains up to 0.14 eV too much by exchange with itself, so it may be bound that much less. With self-interaction taken out, the study in r²SCAN traps a hole 1.22 eV from the valence-band top, at a charge of −1. Methods can differ by half an eV or more on such a carrier, even on one structure.", "The following capture's numbers are only for information, and aren't settled, since a carrier has a wide orbital, which so small a cell confines. At a charge of −1 the defect can capture an electron from the conduction-band bottom, which frees 2.40 eV. The atoms then move, by 1.7 amu^½ Å in mass-weighted distance, and give 0.26 eV to phonons, so the emission peaks at 2.14 eV. Of that relaxation, 0.10 eV is the correction for the cell's size, mostly for the ions' polarisation beyond it. The motion and its forces are only those within the cell. By the forces that set off that motion, the phonons' mean energy is 30 meV, and so the Huang–Rhys factor is 8.8. That makes the band 0.21 eV wide at half its height in the cold, and 0.29 eV at 300 K. The two states' parabolas cross 4.3 eV up, which is the classical barrier to capture without light. Any error in HSE06's gap passes into these energies.", "These further numbers aren't settled. States at a charge of +3 and +1 aren't counted, since a carrier is held only weakly or loosely, and a distortion that wasn't calculated might trap it. If they are counted, then by HSE06's own states, at +4, +3, +2, +1, 0, −1 and −2, the uncounted state at a charge of +1 misses being stable by 0.38 eV, and the uncounted state at a charge of +3 misses being stable by 0.19 eV.", "The charge −1 is stable by only 0.08 eV, which is within this method's error, so it may not be stable at all. The larger supercell lowers the level (0/−1) by 0.12 eV, or 3% of the gap. That move may be false, since the change at −1 is that of a trapped carrier, where the hybrid's has a wide orbital. HSE06 often makes so wide a gap too narrow, by a few tenths of an eV or, in the widest, by over 2 eV, so levels may lie further from one edge or both than is given, and one just inside the true gap may be missed.", "Another form of this crystal is 3 meV per atom lower, so this one may be unstable to a distortion that this supercell can't hold."]}, "run_times": {"this_property": ["Our DFT code, r²SCAN single point (4 atoms, 144 k-points): 4 s on 4 vCPUs (Intel Xeon 6975P-C).", "Our DFT code, HSE06 single point (4 atoms, 144 k-points): 5 s on 16 vCPUs (AMD EPYC).", "Our DFT code, r²SCAN single point with band energies (4 atoms, 320 k-points, bands at 4 k-points): 2 s on 4 vCPUs (AMD EPYC 9R45).", "Our DFT code, r²SCAN DFPT Γ-point phonons, permittivity and Born charges with their ground state (4 atoms, 245 k-points, further k-points of its own for the field's response): 39 s on 4 vCPUs (Intel Xeon Platinum 8488C).", "pydefect, finite-size charge corrections, 59 runs: 1 to 3 s each on 4 vCPUs, summing to 2.2 min.", "Its runs, timed or not, include those on the perfect crystal, and the semilocal search for the defect's structures."]}}